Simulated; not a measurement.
{"formula": "Ba8Rh3Pt", "space_group": "R-3m", "property": "plasma frequency and Fermi velocity", "method": {"name": "r²SCAN+rVV10", "program": "The DFT code and BoltzTraP2 26.3.1", "known_error": "In our tests on 28 metals, its plasma frequencies missed the measured ones by 13% in the median and were mostly too high, most of all in the magnets Fe and FeSn, at 1.7 and 2.6 times the measured."}, "notes": ["BoltzTraP2 interpolated the bands from 146 irreducible k-points. The sums over the Fermi surface are at 300 K, without spin–orbit coupling. The plasma frequency is Drude's, unscreened. All electrons are taken to have one mean free path λ, which isn't calculated. Correlations that make electrons heavier are left out."], "structure": {"cell": {"a": 9.041, "c": 21.072}, "sites": [["Ba", "6c", 0, 0, 0.2427], ["Ba", "18h", 0.1635, 0.8365, 0.0913], ["Rh", "9d", 0.5, 0, 0.5], ["Pt", "3b", 0, 0, 0.5]], "relaxed_in": "r²SCAN+rVV10", "starting_structure": "a calculated one from the Alexandria database"}, "values": {"plasma_frequency_eV": 2.86, "rms_fermi_velocity_1e5_m_per_s": 4.38, "resistivity_times_mean_free_path_1e-16_ohm_m2": 27.6, "lowest_plasma_frequency_eV": 2.69, "highest_plasma_frequency_eV": 3.18, "resistivity_times_mean_free_path_along_best_axis_1e-16_ohm_m2": 22.3, "resistivity_times_mean_free_path_along_worst_axis_1e-16_ohm_m2": 31.4}, "ground_state": {"method": "r²SCAN+rVV10", "program": "dft", "energy_above_hull_meV_per_atom": 24, "magnetic_order": "none"}, "notes_on_the_results": {"notes": ["The plasma frequency is 2.69 eV in the ab plane and 3.18 along c, with a root mean square of 2.86. On their own k-mesh, these sums have 0.68 states per eV and atom at the Fermi level.", "The resistivity times λ is 31.4 × 10⁻¹⁶ Ω m² in the ab plane and 22.3 along c, with a harmonic mean of 27.6."]}, "run_times": {"this_property": ["r²SCAN+rVV10 single point with band energies, 5 runs (12 atoms, 98 k-points): from 10 s (bands at 26 k-points) to 66 s (bands at 320 k-points) on 16 vCPUs (AMD EPYC), summing to 2.4 min.", "BoltzTraP2, band interpolation and Boltzmann transport, 3 runs (12 atoms, 5 bands): from 3 s (26 irreducible k-points) to 3 s (146 irreducible k-points) on 4 vCPUs (Intel Xeon), summing to 9 s.", "Together these used 40 vCPU-minutes."]}}